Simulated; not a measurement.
{"formula": "BaReF8", "space_group": "P4/nmm", "property": "refractive index and optical absorption", "method": {"name": "r²SCAN by independent particles, moved to HSE06's gap, without excitons, local fields, phonons or spin–orbit coupling", "program": "dft", "known_error": "We have no test on magnets, and in our tests on 54 other crystals with direct gaps over 1.2 eV, it missed the refractive index measured below the gap by 3% on average."}, "notes": ["In a magnet one shift for all transitions is crude, and those within an ion's own shell, which colour many such crystals, are missing. If p, d or f levels of Re form a band edge, spin–orbit coupling mixes them, which can brighten a weak or forbidden transition, though not one that parity forbids, and can shrink the spread between polarisations.", "Spin–orbit coupling, which is left out, may change the gap and this spectrum.", "The onsets share the error of HSE06's gap. In our one test on a magnet of a 4d or 5d metal HSE06's gap was about 2 eV wider than the measured one, and in 44 magnetic insulators of 3d metals it missed by 0.7 eV on average.", "The remaining notes are on the crystal's structure and ground state.", "The magnetic orders were compared without spin–orbit coupling, which is strong on Re, and can change which is lowest.", "r²SCAN can choose the wrong magnetic order, or give one to a crystal that really has none."], "caution": "Some of these results are doubtful; see the notes after them.", "values": {"refractive_index_at_long_wavelengths": 1.69, "electronic_permittivity": 2.86, "refractive_index_at_589_nm": 1.71, "refractive_index_at_589_nm_by_polarisation": {"across c": 1.73, "along c": 1.69}, "birefringence_at_long_wavelengths": 0.039, "birefringence_at_589_nm": 0.038, "abbe_number": 45, "onset_of_direct_absorption_at_1_per_μm_eV": 3.32, "onset_above_band_gap_eV": 0.01, "onset_of_direct_absorption_at_10_per_μm_eV": 6.34, "direct_absorption_at_589_nm_per_μm": 0, "efficiency_of_an_ideal_solar_cell_0.5_μm_thick_by_direct_absorption_percent": 0.4}, "structure": {"origin_choice": 2, "cell": {"a": 7.249, "c": 4.915}, "sites": [["Ba", "2a", 0.75, 0.25, 0], ["Re", "2c", 0.25, 0.25, 0.397], ["F", "8i", 0.25, 0.0219, 0.5968], ["F", "8j", 0.0911, 0.0911, 0.1796]], "relaxed_in": "r²SCAN", "starting_structure": "a guess, made by putting other elements into another crystal's structure, and relaxing or resizing it with learned potentials"}, "ground_state": {"method": "r²SCAN", "program": "dft", "energy_above_hull_meV_per_atom": 0, "magnetic_order": "antiferromagnetic"}, "notes_on_the_results": {"notes": ["Every transition is moved up by 1.46 eV, which makes the least direct gap 3.32 eV, as in HSE06. That is also its band gap, to within 0.02 eV.", "The transition across r²SCAN's least direct gap is weak: its Kane energy 2|p|²/m is 0.02 eV, as a mean over polarisations (0.00 across c and 0.05 along c). Several states lie at each end, and the Kane energy is summed over those at one end. No transition at that point up to 3.0 eV higher has a mean Kane energy of 1 eV.", "Some polarisation reaches 1 per μm at 3.32 eV, but from 3.40 to 4.07 eV none does, and only at 4.18 eV do they all. By axis, it is first reached at 4.08 eV across c and 3.32 eV along c. In between, the strongest absorption falls back to 0.00 per μm, at 3.52 eV.", "Up to 10 eV, the mean ε₂, smoothed by 0.1 eV, has 5 peaks, of which the lowest in energy and the most prominent are 0.10 at 4.2 eV, 1.8 at 7.2 eV, 3.7 at 9.0 eV and 3.9 at 9.4 eV.", "A weaker band lies below the main absorption, and the onset at 1 per μm may be either's.", "The remaining notes are on the crystal's structure and ground state.", "Without a U, the gap in r²SCAN of a compound with moments on an open d shell can be several times too narrow."]}, "run_times": {"this_property": ["HSE06 single point with band energies (40 atoms, 3×3×3 k-mesh, bands at 5 k-points, spin-polarised): 1.8 min on 32 vCPUs (Intel Xeon).", "r²SCAN single point with independent-particle optics (40 atoms, 72 k-points, 316 bands, k·p interpolation between the k-points, spin-polarised): 63 s on 16 vCPUs (AMD EPYC).", "r²SCAN single point with independent-particle optics (40 atoms, 72 k-points, 1 k-point for the optics, 96 empty bands, spin-polarised): 53 s on 16 vCPUs (Intel Xeon).", "Together these used 87 vCPU-minutes."]}}